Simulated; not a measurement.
{"formula": "La2NiHfS5", "space_group": "Cmc2_1", "property": "plasma frequency and Fermi velocity", "method": {"name": "r²SCAN", "program": "The DFT code and BoltzTraP2 26.3.1", "known_error": "In our tests on 28 metals, its plasma frequencies missed the measured ones by 13% in the median and were mostly too high, most of all in the magnets Fe and FeSn, at 1.7 and 2.6 times the measured."}, "notes": ["BoltzTraP2 interpolated the bands from 1834 irreducible k-points. The sums over the Fermi surface are at 300 K, without spin–orbit coupling. The plasma frequency is Drude's, unscreened. All electrons are taken to have one mean free path λ, which isn't calculated. Correlations that make electrons heavier are left out."], "caution": "Some of these results are doubtful; see the notes after them.", "values": {"plasma_frequency_eV": 0.41, "rms_fermi_velocity_1e5_m_per_s": 1.62, "resistivity_times_mean_free_path_1e-16_ohm_m2": 533, "lowest_plasma_frequency_eV": 0.32, "highest_plasma_frequency_eV": 0.52, "resistivity_times_mean_free_path_along_best_axis_1e-16_ohm_m2": 345, "resistivity_times_mean_free_path_along_worst_axis_1e-16_ohm_m2": 824}, "structure": {"cell": {"a": 3.837, "b": 16.47, "c": 11.757}, "sites": [["La", "4a", 0, 0.1182, 0], ["La", "4a", 0, 0.1187, 0.3618], ["Ni", "4a", 0, 0.4315, 0.0963], ["Hf", "4a", 0, 0.1785, 0.6814], ["S", "4a", 0, 0.0309, 0.6911], ["S", "4a", 0, 0.3052, 0.0332], ["S", "4a", 0, 0.3026, 0.3346], ["S", "4a", 0, 0.3409, 0.6813], ["S", "4a", 0, 0.5001, 0.9326]], "relaxed_in": "r²SCAN", "starting_structure": "a calculated one from the Alexandria database"}, "ground_state": {"method": "r²SCAN", "program": "dft", "energy_above_hull_meV_per_atom": 50, "magnetic_order": "none"}, "notes_on_the_results": {"notes": ["The plasma frequency is 0.52 eV along a, 0.35 along c and 0.32 along b, with a root mean square of 0.41. On their own k-mesh, these sums have 0.049 states per eV and atom at the Fermi level.", "The resistivity times λ is 345 × 10⁻¹⁶ Ω m² along a, 659 along c and 824 along b, with a harmonic mean of 533.", "In this method it has few carriers, whose number rests on a slight overlap of the bands, so these figures are only rough.", "The remaining notes are on the crystal's structure and ground state.", "The ground state's bands, in r²SCAN, touch or overlap only slightly, and that functional can close a real gap."]}, "run_times": {"this_property": ["r²SCAN single point with band energies, 10 runs (18 atoms, 120 k-points): from 17 s (bands at 50 k-points) to 2.3 min (bands at 917 k-points) on 16 vCPUs (AMD EPYC), summing to 13 min.", "BoltzTraP2, band interpolation and Boltzmann transport, 5 runs (18 atoms, 8 bands): from 2 s (50 irreducible k-points) to 16 s (1,834 irreducible k-points) on 4 vCPUs, summing to 28 s.", "Together these used 3.6 vCPU-hours."]}}